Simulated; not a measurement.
{"material": "amorphous Fe₇₂Nb₁₆B₁₂", "nominal_atomic_percent": {"B": 12.0, "Fe": 72.0, "Nb": 16.0}, "how_its_cells_were_made": "The learned potential PET-OMat-S 1.0 cooled 4 melts of about 100 atoms (starting temperature 2800 to 3500 K) at 78 to 95 K/ps, with its pressure corrected to DFT's, to 45% of their starting temperature, and then to 300 K in a few ps. VASP, in r²SCAN at one k-point, with collinear spin from a ferromagnetic start, then relaxed each glass's atoms and volume at 0 K. So fast a quench leaves more disorder than a real glass has, and the composition may really crystallise or unmix.", "cell": "Number 2 of 4. One cell's values scatter about the glass's.", "atoms_in_the_cell": {"B": 12, "Fe": 72, "Nb": 16}, "structure": {"method": "A learned potential's quench, relaxed in r²SCAN by VASP.", "cubic_cell_side_angstrom": 10.657, "positions_angstrom": {"B": [[0.24, 6.38, 3.93], [7.23, 0.95, 1.21], [5.33, 8.91, 1.95], [7.31, 6.43, 10.08], [5.75, 4.72, 4.11], [3.33, 4.81, 6.7], [2.27, 5.91, 7.7], [4.44, 0.12, 8.41], [3.11, 5.62, 2.42], [8.66, 10.0, 8.13], [1.54, 10.37, 3.0], [5.87, 1.04, 7.97]], "Fe": [[1.21, 4.59, 9.6], [5.27, 2.68, 4.7], [3.56, 5.62, 0.16], [1.76, 5.88, 5.61], [3.82, 5.11, 4.47], [7.87, 4.81, 0.81], [1.38, 4.64, 3.33], [0.19, 0.09, 1.49], [3.71, 7.56, 1.38], [7.27, 8.24, 3.01], [1.44, 2.23, 8.55], [1.2, 2.09, 2.8], [6.65, 6.42, 5.37], [7.37, 1.21, 4.18], [5.28, 7.81, 9.87], [8.39, 5.76, 6.81], [8.18, 8.24, 9.52], [1.48, 4.06, 7.12], [6.7, 2.37, 6.58], [5.11, 0.14, 6.27], [9.46, 2.97, 9.95], [9.06, 1.7, 5.73], [1.47, 9.85, 4.98], [7.68, 4.46, 8.84], [10.45, 8.92, 8.41], [5.79, 9.98, 3.97], [8.42, 9.38, 4.73], [5.87, 0.74, 10.14], [6.61, 6.88, 8.07], [4.07, 6.25, 8.49], [3.73, 9.11, 5.34], [10.59, 3.9, 1.25], [5.74, 5.05, 10.01], [2.78, 0.92, 1.4], [2.52, 10.59, 7.22], [4.07, 9.75, 0.07], [5.69, 2.9, 8.87], [6.16, 7.0, 1.15], [6.09, 8.59, 6.03], [9.16, 1.95, 1.72], [5.03, 5.02, 1.97], [7.24, 2.65, 0.04], [10.4, 8.54, 0.21], [2.46, 3.36, 5.02], [7.5, 0.05, 6.54], [10.09, 10.06, 6.34], [6.81, 9.48, 0.7], [9.87, 3.03, 3.75], [8.6, 7.25, 1.29], [6.48, 9.69, 8.54], [3.46, 1.53, 9.7], [3.6, 9.57, 2.79], [4.74, 2.97, 0.55], [0.03, 7.77, 5.57], [2.41, 3.65, 1.0], [1.83, 9.02, 1.34], [5.29, 0.75, 2.06], [4.11, 6.85, 6.18], [10.2, 0.89, 8.19], [4.21, 8.74, 7.89], [9.5, 5.3, 2.77], [8.37, 10.33, 2.4], [7.18, 5.75, 2.97], [8.8, 6.83, 4.5], [3.47, 3.96, 8.99], [8.39, 8.24, 6.98], [0.77, 1.96, 0.15], [7.86, 1.58, 8.49], [10.15, 0.49, 3.87], [10.34, 4.85, 5.33], [3.76, 3.11, 2.88], [1.99, 8.18, 6.89]], "Nb": [[4.98, 7.21, 3.63], [9.68, 5.93, 9.98], [0.04, 6.41, 7.68], [2.14, 7.51, 9.58], [3.32, 0.9, 4.3], [7.85, 4.06, 4.94], [6.68, 3.11, 2.52], [8.92, 0.14, 10.34], [3.81, 2.28, 7.04], [9.7, 3.51, 7.55], [2.25, 7.52, 3.74], [0.9, 1.68, 5.96], [5.62, 4.68, 6.9], [1.46, 10.36, 9.76], [10.35, 8.54, 2.97], [1.1, 6.35, 1.37]]}}, "density": {"method": "The volume that VASP's r²SCAN gave after the learned potential's quench.", "known_error": "Against 31 measured amorphous metals it was 3% high on average, and its root-mean-square error in a change was 9%.", "g_per_cm3": 7.73}}